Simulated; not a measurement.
{"formula": "Y5Sc3", "space_group": "Cmmm", "property": "Bader charges", "method": {"name": "r²SCAN, with Bader's analysis of the density", "program": "our DFT code", "known_error": "In our tests on over 100 crystals, our DFT code's and VASP's mean charges of an element differed by 0.01 e in the median, and by about 0.3 e at most, in perchlorates, where our DFT code's match a calculation with all the electrons."}, "notes": ["Sites are numbered by element in the order of the structure's list, and are given only where an element's atoms differ by 0.05 e or more.", "A Bader charge is not an oxidation state: in a salt it's usually smaller, and in an alloy it also counts how the atoms share the space.", "Our own script averages the atoms' charges, and gives any maximum of the density on a bond between two like atoms of a non-metal or metalloid to those atoms.", "Electrons between the atoms, as in an electride, count as an atom's unless the density has a maximum there.", "The remaining notes are on the crystal's structure and ground state.", "r²SCAN can give a metal moments that are too large, or that the real one lacks, and can choose the wrong order."], "values": {"mean_charges_e": {"Y": 0.34, "Sc": -0.57}, "charges_of_unlike_sites_e": {"Y1": -0.05, "Y2": 0.44, "Y3": 0.45, "Sc1": -0.12, "Sc2": -0.8}, "mean_basin_volumes_Å3": {"Y": 29.0, "Sc": 33.5}}, "structure": {"cell": {"a": 9.49, "b": 10.187, "c": 5.077}, "sites": [["Y", "2a", 0, 0, 0], ["Y", "4e", 0.25, 0.25, 0], ["Y", "4h", 0.2568, 0, 0.5], ["Sc", "2b", 0.5, 0, 0], ["Sc", "4j", 0, 0.2545, 0.5]], "relaxed_in": "r²SCAN", "starting_structure": "a calculated one from the Alexandria database"}, "ground_state": {"method": "r²SCAN", "program": "our DFT code", "energy_above_hull_meV_per_atom": 86, "magnetic_order": "antiferromagnetic"}, "run_times": {"this_property": ["Our DFT code, r²SCAN single point with Bader charges (16 atoms, 200 k-points, spin-polarised): 3.8 min on 16 vCPUs (Intel Xeon)."]}}